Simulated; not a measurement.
{"formula": "HfZrSi2", "space_group": "Pmn2_1", "property": "electric field gradients and quadrupole couplings", "method": {"name": "r²SCAN", "program": "dft", "known_error": "In our tests on 74 crystals, 83 quadrupole couplings of various elements lay typically 10% from the measured ones, and within 25% four times in five, though small ones can be far off."}, "notes": ["The gradients are for atoms at rest. Vzz is the tensor's principal value of largest size. A coupling is the size of eQVzz/h, for the isotope's tabulated quadrupole moment Q (Stone, IAEA, INDC(NDS)-0833, 2021). A site's number counts its element's sites in the structure's order.", "Spin–orbit coupling is left out, which can move the gradients at and beside Hf. In our tests it moved some heavy elements' by next to nothing, and Bi's in Bi₂Se₃ by over half."], "caution": "Some of these results are doubtful; see the notes after them.", "structure": {"cell": {"a": 3.78, "b": 6.941, "c": 5.272}, "sites": [["Hf", "2a", 0, 0.0742, 0], ["Zr", "2a", 0, 0.5751, 0.2495], ["Si", "2a", 0, 0.2045, 0.5131], ["Si", "2a", 0, 0.7095, 0.7366]], "relaxed_in": "r²SCAN", "starting_structure": "a calculated one from the Open Quantum Materials Database"}, "values": {"sites": {"Hf": {"Vzz_1e21_V_per_m2": -3.51, "asymmetry": 0.66, "Vzz_axis": "at 65° to its shortest bond (to Si)", "isotope": "177Hf", "quadrupole_coupling_size_MHz": 286, "highest_NQR_line_MHz": 58.5}, "Zr": {"Vzz_1e21_V_per_m2": -1.71, "asymmetry": 0.31, "isotope": "91Zr", "quadrupole_coupling_size_MHz": 7.26, "highest_NQR_line_MHz": 2.14}, "Si1": {"Vzz_1e21_V_per_m2": -1.83, "asymmetry": 0.15}, "Si2": {"Vzz_1e21_V_per_m2": -1.91, "asymmetry": 0.05}}}, "ground_state": {"method": "r²SCAN", "program": "dft", "energy_above_hull_meV_per_atom": 1, "magnetic_order": "none"}, "notes_on_the_results": {"notes": ["At Zr, Si1 and Si2, a coarser mesh of k-points may change the gradient by up to a quarter, or by 0.04 × 10²¹ V/m² where it is small."]}, "run_times": {"this_property": ["r²SCAN single point with electric field gradients, 2 runs (8 atoms): 17 s (1,386 k-points) and 62 s (2,816 k-points) on 16 vCPUs."]}}